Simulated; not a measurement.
{"formula": "C6H4Br2", "space_group": "P2_1/c", "property": "effective masses", "method": {"name": "r²SCAN+rVV10 without spin–orbit coupling or phonons, as the bare bands' conductivity masses, averaged over each edge's carriers at 300 K", "program": "The DFT code and BoltzTraP2 26.3.1"}, "notes": ["A carrier's mass is the harmonic mean over directions.", "The distance to the next band is the least at one k-point, among the states within 0.1 eV of the edge.", "Coordinates of k are in the reciprocal axes of the conventional cell.", "The remaining notes are on the crystal's structure and ground state.", "In a crystal of molecules, the gap in r²SCAN+rVV10 was typically 35 to 45% narrower than by G₀W₀ in our tests."], "caution": "Some of these results are doubtful; see the notes after them.", "values": {"electron_mass_mₑ": 2.6, "electron_masses_by_direction_mₑ": {"along b": 1.7, "at 15° from the normal to the bc plane": 2.9, "at 15° from c": 5.3}, "electron_density_of_states_mass_mₑ": 3.7, "effective_density_of_conduction_states_at_300_K_per_cm3": 1.8e+20, "conduction_bottom_at": "near k = (0.5, 0.4, 0)", "distance_to_the_next_conduction_band_eV": 0.0, "hole_mass_mₑ": 3.8, "hole_masses_by_direction_mₑ": {"at 25° from [101]": 1.7, "along b": 9.6, "at 32° from a": 14}, "hole_density_of_states_mass_mₑ": 11, "effective_density_of_valence_states_at_300_K_per_cm3": 9.5e+20, "valence_top_at": "near k = (0.1, 0.31, −0.28)", "distance_to_the_next_valence_band_eV": 0.0}, "structure": {"cell": {"a": 3.932, "b": 5.664, "c": 14.445, "beta": 98.88}, "sites": [["C", "4e", 0.0022, 0.0695, 0.0929], ["C", "4e", 0.1514, 0.6415, 0.5717], ["C", "4e", 0.1512, 0.7131, 0.4798], ["H", "4e", 0.003, 0.1232, 0.1649], ["H", "4e", 0.2689, 0.622, 0.9638], ["Br", "4e", 0.3626, 0.6616, 0.1708]], "relaxed_in": "r²SCAN+rVV10", "starting_structure": "a measured one from the Crystallography Open Database"}, "ground_state": {"method": "r²SCAN+rVV10", "program": "dft", "energy_above_hull_meV_per_atom": 175, "magnetic_order": "none"}, "notes_on_the_results": {"on_the_method": {"known_error": "We have no test on crystals of molecules or on bands as narrow as its holes', whose masses depend strongly on the functional, and whose real carriers often hop as small polarons."}}, "run_times": {"this_property": ["r²SCAN+rVV10 single point with band energies, 6 runs (24 atoms, 30 k-points): from 8 s (bands at 54 k-points) to 21 s (bands at 320 k-points) on 16 vCPUs (AMD EPYC), summing to 88 s.", "r²SCAN+rVV10 single point with band energies (24 atoms, 30 k-points, bands at 2 k-points): 9 s on 4 vCPUs (AMD EPYC).", "BoltzTraP2, band interpolation and Boltzmann transport (24 atoms, 6 bands, 674 irreducible k-points): 20 s on 4 vCPUs (Intel Xeon).", "Together these used 25 vCPU-minutes."]}}